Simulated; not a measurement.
{"formula": "Al2O3", "space_group": "P-31c", "property": "spin–orbit splittings at the band edges", "method": {"name": "r²SCAN with spin–orbit coupling", "program": "dft", "known_error": "In our tests on 11 semiconductors with no atom heavier than tellurium, r²SCAN's split-off energies were typically 5% under the measured ones (in Carrier and Wei, arXiv:cond-mat/0403409), while its gaps are usually too narrow, and its spin splittings have had only one test against measurement (Sakano et al., arXiv:1205.3005)."}, "notes": ["The bands, and so the gap, were made self-consistent with spin–orbit coupling, with no atom moved.", "The crystal has an inversion, which with time reversal keeps every level twofold, so no band's spins are split.", "The remaining notes are on the crystal's structure and ground state.", "The gap in r²SCAN is typically 20 to 30% too narrow, by our tests."], "values": {"r²SCAN_gap_without_the_coupling_eV": 6.74, "r²SCAN_gap_with_the_coupling_eV": 6.73, "valence_top_at": "Γ", "conduction_bottom_at": "Γ", "valence_spin_splitting_meV": 0, "valence_spin_splitting_coefficient_α_eV_Å": 0, "conduction_spin_splitting_meV": 0, "conduction_spin_splitting_coefficient_α_eV_Å": 0}, "measured": ["Measured on Al2O3 (phase not stated): band gap 9.0 eV.", "Measured on Al2O3 (hR10, R-3c): band gap 8.7 eV (ceramic, >99% purity).", "Measured on Al2O3 (phase not stated): band gap 8.7 eV (approximate value)."], "structure": {"cell": {"a": 4.798, "c": 8.977}, "sites": [["Al", "2b", 0, 0, 0], ["Al", "2c", "1/3", "2/3", 0.25], ["Al", "4f", "1/3", "2/3", 0.5372], ["O", "12i", 0.0315, 0.3551, 0.112]], "relaxed_in": "r²SCAN", "starting_structure": "a calculated one from the Alexandria database"}, "ground_state": {"method": "r²SCAN", "program": "dft", "energy_above_hull_meV_per_atom": 86, "magnetic_order": "none"}, "notes_on_the_results": {"notes": ["Without the coupling, neither edge is a threefold level that lies clear of the other bands, so no split-off energy is given.", "The remaining notes are on the crystal's structure and ground state.", "The crystal lies 86 meV per atom above another structure of this formula, a measured one (COD 2300448) in space group R-3c."]}, "run_times": {"this_property": ["r²SCAN+SOC single point with band energies (20 atoms, 75 k-points, with a search for the band edges over many further k-points): 5 s on 16 vCPUs (AMD EPYC)."]}}